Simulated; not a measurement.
{"what": "Decomposition of Hhfac in the gas", "formula": "C5H2O2F6", "abbreviations": {"Hhfac": "hexafluoroacetylacetone (enol), C5H2O2F6", "hfac": "hexafluoroacetylacetonate, C5HO2F6"}, "about": "The first step by which one uncharged molecule falls into two, in the gas, which competes with atomic layer deposition. Routes of several steps, chains of radicals, reactions between molecules and those on surfaces weren't searched, and any of them can be far faster. The molecule is a precursor, a co-reactant or a possible by-product of a cycle that deposits a conductor, and may never have been made. Formulas show which atoms are joined, and no multiple bonds.", "method": {"program": "Our DFT code, in Gaussian basis sets, with all electrons and scalar relativity (X2C), but for the values that are marked as in plane waves.", "search": "The learned potential OrbMol-v2 searched each species' shapes, conformers and spins. It also ranked the breaking of every bond outside a ring, and the usual eliminations, in which an atom or group moves through a ring of up to six to another that then leaves. It sought the saddles of up to six with low products. DFT followed the loss of each ligand from a metal, and what the potential found likeliest of the rest. Retro-ene steps, those that break two bonds of a ring, and most within one alkyl group weren't searched.", "structures": "The lowest few forms of each low spin, and the saddles, were relaxed in PBE0-D3(BJ), which also gave the harmonic vibrations. That used x2c-TZVPPall on C and H, and the energies' basis on other atoms.", "energies": "Single points on those structures, each with a search for lower electronic states, in x2c-TZVPPall (quadruple zeta from K on) with added diffuse functions, and with no counterpoise correction. Open shells are unrestricted, and so is a singlet where that lowers it. Each species has the spin that is lowest in ωB97M-V, which is the main method, and a saddle has the molecule's. ωB97M(2) is a double hybrid, which can fail badly for a partly filled d shell.", "CCSD(T)": "On restricted Hartree–Fock orbitals, in x2c-TZVPPall, plus MP2's change on going to x2c-QZVPPall with added diffuse functions. Hf to Hg instead have cc-pwCVTZ-PP and cc-pwCVQZ-PP, with core potentials. The valence is correlated, with any shells just under it. It isn't extrapolated to a complete basis.", "ωB97M-V in PySCF": "A repeat in a second code, PySCF, on the same structures, in def2-TZVPPD, which has core potentials beyond Kr and otherwise no relativity.", "plane_waves": "Four functionals that are used on metals' surfaces are shown for comparison, and enter no rate. They are PAW single points on the same structures and spins, with 10 Å or more between periodic images, and cutoffs centred on 510 or 570 eV. RPBE has no dispersion, and optB88-vdW is close kin to rev-vdW-DF2, so their agreement shows little.", "thermal_terms": "An ideal gas of rigid rotors with unscaled harmonic vibrations, in one conformer. The entropy of modes under about 100 cm⁻¹ is damped by Grimme's formula. All the methods share these terms, and the spin–orbit shift.", "charges_and_bond_orders": "Intrinsic charges come from our DFT code's own form of intrinsic atomic orbitals, and bond orders are Wiberg–Mayer indices in similar orbitals.", "rates": "A channel with a saddle has transition-state theory's rate, with no tunnelling. One without is a rough ceiling, as no path was calculated: the equilibrium constant, times the rate at which its products would rejoin at every collision of hard spheres 5 Å across. That ceiling and kT/h cap every channel. A barrier to rejoining, a change of spin or the need to line up can make the real rate lower by powers of ten. Each is then slowed to 100 Pa of N2 by Lindemann and Hinshelwood's formula, with strong collisions and harmonic states. They're forward rates alone, and an error of 10 kJ/mol changes one 8-fold at 300 °C. The shared entropies' error can be tenfold too, and isn't in the spread."}, "check_against_measurements": "On 36 measured main-group bond enthalpies (nearly all to H, halogens or alkyls, and none of them to Ga or In), ωB97M-V is off by a mean of 10 kJ/mol (3.1%), and passes the marks that were set beforehand. A check on 9 measured activation energies (of β-hydride elimination from alkyls of B, Al and Ga, and of the decay of SiH4, Si2H6 and GeH4) missed its marks, as only 5 gave a saddle in PBE0. With ωB97M-V added for such saddles, 9 of the same cases give one, and ωB97M-V is off by a mean of 10 kJ/mol (6.3%), and most on Si2H6, whose saddle lies under its products. Its changes between like molecules are 83% off, and too few are clear for a verdict. Those had too few cases like this molecule's fastest channel to check it. Against 5 measured rates of silanes' and aluminium alkyls' eliminations at high pressure, the rates were off by a mean factor of 18.1 in ωB97M-V, 19.8 in PBE0-D3(BJ) and 86.0 in r²SCAN-D4. As free-energy barriers, in ωB97M-V, 8 differences between them of over 0.2 eV (0.68 on average) were 29% off, and 100% had the right sign. So ωB97M-V missed our pass mark (tenfold, with differences under 50% off and 85% right in sign). No transition metal's rate was checked, nor the slowing at low pressure.", "searched": {"starts_of_the_molecule": 32, "channels_ranked_by_the_learned_potential": 12, "saddles_sought": 1, "saddles_that_it_found": 1}, "doubts": ["A molecule with a ring or a multiple bond often falls apart fastest by a shift of hydrogen, a retro-ene step or its ring's opening, which the total lacks."], "channels": [{"reaction": "Hhfac → CF3C(OH)CHCO + CF3", "how": "a covalent bond breaks", "products_less_the_molecule": {"enthalpy_at_298_K_kJ_per_mol": {"ωB97M-V": 375.8, "PBE0-D3(BJ)": 357.9, "r²SCAN-D4": 347.5, "ωB97M(2)": 381.0, "CCSD(T)": 382.3, "ωB97M-V in PySCF": 375.7}, "agreement": "They agree on its sign, and span 35 kJ/mol, or 9% of ωB97M-V's.", "the_same_in_plane_waves": {"rev-vdW-DF2": 356.7, "r²SCAN+rVV10": 350.8, "optB88-vdW": 352.1, "RPBE": 309.5}, "PBE0-D3(BJ)_entropy_at_298_K_and_1_bar_J_per_mol_K": 213}, "ceiling_on_the_forward_rate_at_300_°C": {"log10_per_s_in_100_Pa_of_N2": {"ωB97M-V": -13.2, "PBE0-D3(BJ)": -11.6, "r²SCAN-D4": -10.6, "ωB97M(2)": -13.7, "CCSD(T)": -13.8}, "in_ωB97M-V": {"at_high_pressure": {"log10_per_s": -13.2, "Arrhenius_energy_kJ_per_mol": 377, "log10_of_the_prefactor_per_s": 21.2}, "log10_of_the_share_of_10_Pa_of_this_reactant_that_this_step_alone_would_split_at_equilibrium": -9.4}}}, {"reaction": "Hhfac → CF3CCC(CF3)O + H2O", "how": "H moves from C to O through a ring of 4 atoms, and the bond between that O and C breaks", "products_less_the_molecule": {"enthalpy_at_298_K_kJ_per_mol": {"ωB97M-V": 207.6, "PBE0-D3(BJ)": 228.1, "r²SCAN-D4": 228.8, "ωB97M(2)": 198.7, "CCSD(T)": 190.4, "ωB97M-V in PySCF": 208.0}, "agreement": "They agree on its sign, and span 38 kJ/mol, or 19% of ωB97M-V's.", "the_same_in_plane_waves": {"rev-vdW-DF2": 219.1, "r²SCAN+rVV10": 233.3, "optB88-vdW": 214.8, "RPBE": 177.8}, "PBE0-D3(BJ)_entropy_at_298_K_and_1_bar_J_per_mol_K": 183}, "saddle": {"notes": "It's the lowest of 24 tries with the learned potential, refined in PBE0-D3(BJ). Only the potential's own saddle, which lies close by, was followed downhill to both sides.", "over_the_molecule": {"enthalpy_at_298_K_kJ_per_mol": {"ωB97M-V": 347.9, "PBE0-D3(BJ)": 354.8, "r²SCAN-D4": 353.8, "ωB97M(2)": 353.4, "CCSD(T)": 352.4, "ωB97M-V in PySCF": 348.0}, "agreement": "They agree on its sign, and span 7 kJ/mol, or 2% of ωB97M-V's.", "the_same_in_plane_waves": {"rev-vdW-DF2": 338.2, "r²SCAN+rVV10": 354.0, "optB88-vdW": 340.9, "RPBE": 331.2}, "PBE0-D3(BJ)_entropy_at_298_K_and_1_bar_J_per_mol_K": 15}, "in_PBE0-D3(BJ)": {"imaginary_wavenumber_cm⁻¹": 1384, "breaking": [{"bond": "C–H", "length_Å": 1.596, "PBE0_order": 0.29}, {"bond": "C–O", "length_Å": 1.513, "PBE0_order": 0.77}], "forming": [{"bond": "O–H", "length_Å": 1.139, "PBE0_order": 0.47}], "atoms_Å": "O 0.000 0.000 0.000; C 0.723 -0.922 0.273; C 2.015 -1.172 -0.303; H 3.604 -1.086 -0.433; C 2.425 -1.885 -1.304; O 3.931 -1.741 -1.305; H 4.231 -1.218 -2.065; C 1.933 -2.793 -2.377; F 0.610 -2.797 -2.400; F 2.379 -2.381 -3.580; F 2.361 -4.046 -2.215; C 0.321 -1.917 1.397; F 0.278 -3.164 0.910; F -0.863 -1.623 1.900; F 1.221 -1.899 2.387"}}, "forward_rate_at_300_°C": {"log10_per_s_in_100_Pa_of_N2": {"ωB97M-V": -17.9, "PBE0-D3(BJ)": -18.6, "r²SCAN-D4": -18.5, "ωB97M(2)": -18.4, "CCSD(T)": -18.4}, "in_ωB97M-V": {"at_high_pressure": {"log10_per_s": -17.9, "Arrhenius_energy_kJ_per_mol": 352, "log10_of_the_prefactor_per_s": 14.1}, "log10_of_the_share_of_10_Pa_of_this_reactant_that_this_step_alone_would_split_at_equilibrium": -2.6}}}, {"reaction": "Hhfac → hfac + H", "how": "a covalent bond breaks", "products_less_the_molecule": {"enthalpy_at_298_K_kJ_per_mol": {"ωB97M-V": 414.7, "PBE0-D3(BJ)": 411.4, "r²SCAN-D4": 408.4, "ωB97M(2)": 416.9, "CCSD(T)": 414.8, "ωB97M-V in PySCF": 415.1}, "agreement": "They agree on its sign, and span 9 kJ/mol, or 2% of ωB97M-V's.", "the_same_in_plane_waves": {"rev-vdW-DF2": 423.6, "r²SCAN+rVV10": 408.5, "optB88-vdW": 414.2, "RPBE": 389.9}, "PBE0-D3(BJ)_entropy_at_298_K_and_1_bar_J_per_mol_K": 129}, "ceiling_on_the_forward_rate_at_300_°C": {"log10_per_s_in_100_Pa_of_N2": {"ωB97M-V": -20.4, "PBE0-D3(BJ)": -20.1, "r²SCAN-D4": -19.8, "ωB97M(2)": -20.6, "CCSD(T)": -20.4}, "in_ωB97M-V": {"at_high_pressure": {"log10_per_s": -20.4, "Arrhenius_energy_kJ_per_mol": 416, "log10_of_the_prefactor_per_s": 17.6}, "log10_of_the_share_of_10_Pa_of_this_reactant_that_this_step_alone_would_split_at_equilibrium": -13.5}}}], "these_channels_together": {"conditions": "10 Pa of the vapour in 100 Pa of N2. In ωB97M-V at 300 °C the fastest is Hhfac → CF3C(OH)CHCO + CF3, which has only a ceiling. It's for single molecules, with no oligomer counted.", "fastest_of_them_at_300_°C": "the same in every method", "log10_of_the_ceiling_on_the_forward_rate_per_s": {"100 °C": {"ωB97M-V": -31.6, "PBE0-D3(BJ)": -29.1, "r²SCAN-D4": -27.6, "ωB97M(2)": -32.3, "CCSD(T)": -32.5}, "200 °C": {"ωB97M-V": -20.5, "PBE0-D3(BJ)": -18.5, "r²SCAN-D4": -17.3, "ωB97M(2)": -21.0, "CCSD(T)": -21.2}, "300 °C": {"ωB97M-V": -13.2, "PBE0-D3(BJ)": -11.6, "r²SCAN-D4": -10.6, "ωB97M(2)": -13.7, "CCSD(T)": -13.8}, "400 °C": {"ωB97M-V": -8.1, "PBE0-D3(BJ)": -6.7, "r²SCAN-D4": -5.9, "ωB97M(2)": -8.5, "CCSD(T)": -8.6}}, "spread_across_methods_in_powers_of_ten": {"100 °C": 4.9, "200 °C": 3.8, "300 °C": 3.2, "400 °C": 2.7}, "°C_at_which_the_ceiling_on_the_forward_rate_reaches_0.01_per_s": {"ωB97M-V": 575, "PBE0-D3(BJ)": 535, "r²SCAN-D4": 515, "ωB97M(2)": 590, "CCSD(T)": 590}, "°C_at_which_Hhfac → CF3C(OH)CHCO + CF3_alone_would_split_1%_of_10_Pa_of_its_reactant_at_equilibrium": {"ωB97M-V": 735, "PBE0-D3(BJ)": 690, "r²SCAN-D4": 660, "ωB97M(2)": 750, "CCSD(T)": 750}}, "species": [{"species": "Hhfac", "spin_in_ωB97M-V": "singlet", "in_PBE0-D3(BJ)": {"bond_lengths_Å": {"C–O": [1.23, 1.3], "C–C": [1.36, 1.43, 1.52, 1.54], "C–H": [1.08], "O–H": [1.0], "C–F": [1.32, 1.33, 1.34]}, "dipole_moment_D": 0.74, "highest_filled_level_eV": -8.54, "orbital_gap_eV": 5.53, "zero_point_energy_kJ_per_mol": 204.9, "entropy_at_298_K_J_per_mol_K": 447, "atoms_Å": "O 0.000 0.000 0.000; C -0.768 -0.937 -0.176; C -0.779 -1.763 -1.345; H -1.477 -2.577 -1.451; C 0.122 -1.487 -2.321; O 1.000 -0.524 -2.273; H 0.859 -0.064 -1.399; C 0.206 -2.293 -3.605; F -0.700 -3.267 -3.624; F -0.003 -1.507 -4.659; F 1.413 -2.842 -3.729; C -1.802 -1.270 0.918; F -1.622 -2.523 1.349; F -3.039 -1.186 0.416; F -1.707 -0.451 1.948"}}, {"species": "CF3", "spin_in_ωB97M-V": "doublet", "in_PBE0-D3(BJ)": {"bond_lengths_Å": {"C–F": [1.31]}, "atoms_Å": "F 0.000 0.000 0.000; C -1.073 -0.667 -0.357; F -0.762 -1.827 -0.888; F -1.831 0.041 -1.162"}}, {"species": "CF3C(OH)CHCO", "spin_in_ωB97M-V": "doublet", "in_PBE0-D3(BJ)": {"bond_lengths_Å": {"C–O": [1.16, 1.35], "C–C": [1.33, 1.41, 1.48], "C–H": [1.08], "O–H": [0.96], "C–F": [1.33, 1.35]}, "atoms_Å": "O 0.000 0.000 0.000; C -0.113 -1.032 -0.507; C -0.221 -2.207 -1.120; H 0.667 -2.558 -1.630; C -1.398 -2.981 -1.136; O -2.454 -2.561 -0.400; H -3.240 -3.055 -0.650; C -1.389 -4.388 -1.591; F -0.506 -4.589 -2.571; F -1.099 -5.278 -0.616; F -2.614 -4.737 -2.043"}}, {"species": "H", "spin_in_ωB97M-V": "doublet"}, {"species": "hfac", "spin_in_ωB97M-V": "doublet", "in_PBE0-D3(BJ)": {"bond_lengths_Å": {"C–O": [1.21], "C–C": [1.45, 1.55], "C–H": [1.08], "C–F": [1.32, 1.33, 1.34]}, "atoms_Å": "O 0.000 0.000 0.000; C 0.477 -0.516 -0.986; C -0.218 -1.626 -1.615; H -1.144 -1.882 -1.111; C 0.162 -2.397 -2.779; O 1.160 -2.242 -3.441; C -0.850 -3.508 -3.155; F -0.460 -4.177 -4.219; F -0.988 -4.362 -2.133; F -2.050 -2.968 -3.398; C 1.816 0.031 -1.541; F 2.754 -0.915 -1.517; F 2.228 1.045 -0.800; F 1.662 0.462 -2.792"}}, {"species": "H2O", "spin_in_ωB97M-V": "singlet", "in_PBE0-D3(BJ)": {"bond_lengths_Å": {"O–H": [0.96]}, "atoms_Å": "O 0.000 0.000 0.000; H 0.387 0.225 -0.847; H -0.106 -0.952 -0.023"}}, {"species": "CF3CCC(CF3)O", "spin_in_ωB97M-V": "singlet", "in_PBE0-D3(BJ)": {"bond_lengths_Å": {"C–O": [1.2], "C–C": [1.2, 1.44, 1.47, 1.55], "C–F": [1.32, 1.33]}, "atoms_Å": "O 0.000 0.000 0.000; C -0.653 -0.882 -0.474; C -1.384 -1.855 0.301; C -1.997 -2.669 0.934; C -2.739 -3.663 1.718; F -3.162 -3.142 2.867; F -1.962 -4.709 1.994; F -3.802 -4.100 1.046; C -0.776 -1.065 -2.007; F -2.057 -0.980 -2.369; F -0.085 -0.145 -2.648; F -0.323 -2.271 -2.355"}}], "relaxed_again_in_plane_waves": {"method": "From the same search, relaxed in rev-vdW-DF2 with the spin held, and with vibrations by finite differences. Its entropy is harmonic, at 1 bar, with softer modes raised to 50 cm⁻¹.", "species": [{"species": "Hhfac", "in_rev-vdW-DF2": {"spin": "singlet", "entropy_at_298_K_J_per_mol_K": 458, "wavenumbers_cm⁻¹_(imaginary_as_negative)": "-2 26 89 102 119 210 239 252 296 315 354 417 428 490 504 550 563 643 702 713 743 792 805 909 978 1076 1084 1095 1102 1138 1149 1218 1285 1360 1440 1611 1636 2727 3157"}}]}, "run_times": ["search over shapes, conformers and spins, with the learned potential OrbMol-v2, 6 runs (3 to 15 atoms): 15 to 74 s each on 4 vCPUs (AMD EPYC, Intel Xeon).", "rev-vdW-DF2 relaxations and vibrations in plane waves, in our DFT code (15 atoms): 1,105 s on 8 vCPUs (AMD EPYC).", "single points in four functionals in plane waves, in our DFT code, 9 runs (1 to 15 atoms): 37 to 213 s each on 8 vCPUs (AMD EPYC).", "PBE0-D3(BJ) relaxations and vibrations, in our DFT code, 3 runs (12 to 15 atoms): 88 to 176 s each on 8 vCPUs (AMD EPYC).", "single points in four functionals, with PBE0's charges and bond orders, in our DFT code, 4 runs (12 to 15 atoms): 60 to 89 s each on 8 vCPUs (AMD EPYC).", "survey of the ways to fall apart, with the learned potential OrbMol-v2 (15 atoms): 53 s on 4 vCPUs (AMD EPYC).", "CCSD(T) in a triple-zeta basis, and MP2 in a quadruple-zeta one, in our DFT code, 4 runs (11 to 15 atoms): 449 to 776 s each on 16 vCPUs (AMD EPYC).", "PBE0-D3(BJ) relaxations and vibrations, in our DFT code, 4 runs (1 to 11 atoms): 3 to 130 s each on 4 vCPUs (AMD EPYC).", "single points in four functionals, with PBE0's charges and bond orders, in our DFT code, 4 runs (1 to 11 atoms): 4 to 88 s each on 4 vCPUs (AMD EPYC).", "CCSD(T) in a triple-zeta basis, and MP2 in a quadruple-zeta one, in our DFT code, 3 runs (1 to 4 atoms): 2 to 22 s each on 4 vCPUs (AMD EPYC).", "CCSD(T) in a triple-zeta basis, and MP2 in a quadruple-zeta one, in our DFT code (14 atoms): 53 s on one H200.", "search for a saddle point, with the learned potential OrbMol-v2 (15 atoms): 128 s on 4 vCPUs (AMD EPYC).", "PBE0-D3(BJ) saddle search and vibrations, in our DFT code (15 atoms): 130 s on 8 vCPUs (AMD EPYC)."]}